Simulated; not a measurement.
{"formula": "ScIn(PO4)2", "space_group": "I-4m2", "property": "Raman spectrum", "method": {"name": "harmonic modes at Γ, from force constants, Born charges and Raman tensors by perturbation theory in r²SCAN, with Placzek's formula for a powder's areas at 532 nm and 300 K, off resonance", "program": "The DFT code, with our own scripts for the modes, their symmetries and their areas", "known_error": "In our tests on 40 insulators, half of 110 measured Raman lines were met within 1.4%, and nine in ten within 7%; the line of largest area was the one that is measured strongest in 8 of 10 crystals (whose spectra we took from memory), and no efficiency was set against a measured one."}, "notes": ["Strongest means of largest area. Widths aren't calculated, and a narrow line may stand taller.", "Only a few kinds of bond are examined in naming a mode's motion, so it may also stretch others.", "Stability away from Γ wasn't calculated.", "The remaining notes are on the crystal's structure and ground state.", "The gap in r²SCAN is typically 20 to 30% too narrow, by our tests."], "caution": "Some of these results are doubtful; see the notes after them.", "structure": {"cell": {"a": 6.642, "c": 5.847}, "sites": [["Sc", "2a", 0, 0, 0], ["In", "2c", 0, 0.5, 0.25], ["P", "2b", 0, 0, 0.5], ["P", "2d", 0, 0.5, 0.75], ["O", "8i", 0.177, 0, 0.6698], ["O", "8i", 0.319, 0, 0.0848]], "relaxed_in": "r²SCAN", "starting_structure": "a calculated one, made by putting other elements into a structure from the Materials Project or the Crystallography Open Database and relaxing it with the learned potential PET-OMat"}, "values": {"lines_allowed_by_symmetry": 22, "strongest_line_cm-1": 1012, "strongest_line_percent_of_area": 17, "strongest_line_efficiency_1e-9_per_cm_per_sr": 35, "total_efficiency_1e-9_per_cm_per_sr": 200, "lines": [{"frequency_cm-1": 170, "symmetry": "E", "area_percent_of_strongest": 10, "kinetic_energy_and_motion": "In 41%, O 34%, P 19%"}, {"frequency_cm-1": 174, "symmetry": "E", "area_percent_of_strongest": 44, "kinetic_energy_and_motion": "O 85%; turns PO₄ groups"}, {"frequency_cm-1": 184, "symmetry": "B2", "area_percent_of_strongest": 29, "kinetic_energy_and_motion": "In 54%, Sc 25%"}, {"frequency_cm-1": 259, "symmetry": "E", "area_percent_of_strongest": 1, "kinetic_energy_and_motion": "Sc 46%, O 34%"}, {"frequency_cm-1": 296, "symmetry": "E", "area_percent_of_strongest": 98, "kinetic_energy_and_motion": "O 48%, Sc 31%; stretches Sc–O"}, {"frequency_cm-1": 307, "symmetry": "B2", "area_percent_of_strongest": 9, "kinetic_energy_and_motion": "Sc 54%, O 37%; stretches Sc–O"}, {"frequency_cm-1": 312, "symmetry": "B1", "area_percent_of_strongest": 10, "kinetic_energy_and_motion": "O 100%; bends PO₄ groups"}, {"frequency_cm-1": 346, "symmetry": "B2", "area_percent_of_strongest": 2, "kinetic_energy_and_motion": "O 63%, P 28%; shifts PO₄ groups"}, {"frequency_cm-1": 351, "symmetry": "E", "area_percent_of_strongest": 1, "kinetic_energy_and_motion": "O 94%; turns PO₄ groups"}, {"frequency_cm-1": 418, "symmetry": "B1", "area_percent_of_strongest": "<1", "kinetic_energy_and_motion": "O 100%; bends PO₄ groups"}, {"frequency_cm-1": 478, "symmetry": "A1", "area_percent_of_strongest": 74, "kinetic_energy_and_motion": "O 100%; bends PO₄ groups"}, {"frequency_cm-1": 496, "symmetry": "E", "area_percent_of_strongest": "<1", "kinetic_energy_and_motion": "O 71%, P 28%; bends PO₄ groups"}, {"frequency_cm-1": 554, "symmetry": "A1", "area_percent_of_strongest": 6, "kinetic_energy_and_motion": "O 100%; bends PO₄ groups"}, {"frequency_cm-1": 575, "symmetry": "E", "area_percent_of_strongest": 17, "kinetic_energy_and_motion": "O 77%, P 21%; bends PO₄ groups"}, {"frequency_cm-1": 634, "symmetry": "B2", "area_percent_of_strongest": 1, "kinetic_energy_and_motion": "O 63%, P 33%; bends PO₄ groups"}, {"frequency_cm-1": 661, "symmetry": "B2", "area_percent_of_strongest": 11, "kinetic_energy_and_motion": "O 68%, P 31%; bends PO₄ groups"}, {"frequency_cm-1": 974, "symmetry": "E", "area_percent_of_strongest": 21, "kinetic_energy_and_motion": "O 59%, P 41%; stretches P–O antisymmetrically"}, {"frequency_cm-1": 984, "symmetry": "A1", "area_percent_of_strongest": 18, "kinetic_energy_and_motion": "O 100%; stretches P–O symmetrically"}, {"frequency_cm-1": 1012, "symmetry": "A1", "area_percent_of_strongest": 100, "kinetic_energy_and_motion": "O 100%; stretches P–O symmetrically"}, {"frequency_cm-1": 1030, "symmetry": "E", "area_percent_of_strongest": 22, "kinetic_energy_and_motion": "O 61%, P 39%; stretches P–O antisymmetrically"}, {"frequency_cm-1": 1046, "symmetry": "B2", "area_percent_of_strongest": 59, "kinetic_energy_and_motion": "O 58%, P 41%; stretches P–O antisymmetrically"}, {"frequency_cm-1": 1080, "symmetry": "B2", "area_percent_of_strongest": 40, "kinetic_energy_and_motion": "O 60%, P 40%; stretches P–O antisymmetrically"}], "optical_modes_by_where_symmetry_allows_them": {"Raman": "4A1 + 2B1", "Raman and infrared": "7B2 + 9E", "neither Raman nor infrared": "2A2"}, "mean_electronic_permittivity": 3.4}, "ground_state": {"method": "r²SCAN", "program": "dft", "energy_above_hull_meV_per_atom": 17, "magnetic_order": "none"}, "notes_on_the_results": {"notes": ["The line at 296 cm⁻¹ is 98% as strong as the strongest, so a small error could make them change places.", "In the vibration at 1012 cm⁻¹, with the largest move of an atom taken as 0.1 Å, the first-order changes of length include +0.06 to +0.10 Å for P–O (1.54 Å long), −0.05 to 0.00 Å for Sc–O (2.18 to 2.26 Å long, and changing most at 2.18) and −0.09 to −0.01 Å for In–O (2.20 to 2.30 Å long, and changing most at 2.20).", "For the three strongest lines, the sites with at least 15% of the kinetic energy are: O1 (75%) and O2 (25%) in the A1 line at 1012 cm⁻¹; O2 (34%) and Sc (31%) in the E line at 296 cm⁻¹; O2 (57%) and O1 (43%) in the A1 line at 478 cm⁻¹. An element's sites are numbered in the structure's order.", "Polar modes are given at their transverse frequencies, with only the Raman area that is scattered within about 15 cm⁻¹ of those. Their longitudinal and oblique waves scatter at other frequencies, up to 1193 cm⁻¹, and are left out of the lines, the total and the shares."]}, "run_times": {"this_property": ["r²SCAN DFPT Γ-point phonons, permittivity and Born charges with their ground state (12 atoms, 4×4×4 k-mesh, further k-points of its own for the field's response): 19 s on 16 vCPUs (AMD EPYC).", "r²SCAN DFPT Raman tensors and χ⁽²⁾ with their ground state (12 atoms, 3×3×3 k-mesh, 4×4×4 k-mesh for the density and further k-points of its own for the field's response): 14 s on 16 vCPUs (AMD EPYC).", "Together these used 8.8 vCPU-minutes."]}}